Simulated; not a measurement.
{"formula": "C20H13BrO2S", "space_group": "P-1", "property": "band gap", "method": {"name": "HSE06, without phonons or spin–orbit coupling, but for the values that name the coupling", "program": "dft", "known_error": ""}, "notes": ["HSE06's band edges were sought on its k-mesh, at points where the ground state's bands lie at or near their edges, and where its own levels pointed to a narrower gap. So a place that symmetry doesn't fix is usually taken from those bands, and is only rough.", "Coordinates of k are in the reciprocal axes of the conventional cell."], "values": {"band_gap_eV": 3.35, "gap_type": "indirect", "valence_top_at": "near k = (0.23, 0.03, 0.06)", "conduction_bottom_at": "near k = (0.07, 0.47, −0.16)", "least_direct_gap_eV": 3.4, "least_direct_gap_at": "zone-boundary point k = (0, 0.5, 0)", "band_gap_with_spin_orbit_eV": 3.36}, "structure": {"cell": {"a": 8.174, "b": 9.217, "c": 11.513, "alpha": 73.38, "beta": 83.54, "gamma": 68.18}, "sites": [["C", "2i", -0.01, -0.0019, 0.193], ["C", "2i", 0.0217, 0.5578, 0.6903], ["C", "2i", 0.0548, 0.9285, 0.7124], ["C", "2i", 0.0767, 0.3018, 0.2767], ["C", "2i", 0.1089, 0.5169, 0.1368], ["C", "2i", 0.1422, 0.0218, 0.86], ["C", "2i", 0.1398, 0.5205, 0.5906], ["C", "2i", 0.1505, 0.6422, 0.4876], ["C", "2i", 0.161, 0.348, 0.1632], ["C", "2i", 0.1686, 0.6097, 0.0374], ["C", "2i", 0.2264, 0.8788, 0.6674], ["C", "2i", 0.2466, 0.3593, 0.5964], ["C", "2i", 0.2667, 0.604, 0.3944], ["C", "2i", 0.2738, 0.2669, 0.0829], ["C", "2i", 0.2843, 0.5285, 0.9593], ["C", "2i", 0.3146, 0.9701, 0.8176], ["C", "2i", 0.357, 0.8997, 0.7211], ["C", "2i", 0.3328, 0.3606, 0.983], ["C", "2i", 0.3632, 0.3219, 0.503], ["C", "2i", 0.3744, 0.4442, 0.4017], ["H", "2i", 0.0654, 0.7671, 0.4788], ["H", "2i", 0.1115, 0.079, 0.9339], ["H", "2i", 0.1262, 0.957, 0.1629], ["H", "2i", 0.1303, 0.7394, 0.0206], ["H", "2i", 0.2388, 0.2638, 0.6749], ["H", "2i", 0.2734, 0.7003, 0.3162], ["H", "2i", 0.2576, 0.8246, 0.5918], ["H", "2i", 0.3142, 0.1372, 0.0992], ["H", "2i", 0.3369, 0.5953, 0.8808], ["H", "2i", 0.4155, 0.9887, 0.8581], ["H", "2i", 0.4474, 0.1965, 0.5115], ["H", "2i", 0.4665, 0.4166, 0.3287], ["H", "2i", 0.4915, 0.8642, 0.6876], ["O", "2i", -0.004, 0.5734, 0.2235], ["O", "2i", 0.2869, -0.0025, 0.317], ["S", "2i", 0.1131, 0.0979, 0.3588], ["Br", "2i", 0.5099, 0.7439, 0.1277]], "relaxed_in": "r²SCAN+rVV10", "starting_structure": "a measured one from the Crystallography Open Database"}, "ground_state": {"method": "r²SCAN+rVV10", "program": "dft", "energy_above_hull_meV_per_atom": 247, "band_gap_eV": 2.69, "magnetic_order": "none"}, "notes_on_the_results": {"notes": ["The gap with spin–orbit coupling is HSE06's, plus the 0.01 eV that the coupling adds to the gap in r²SCAN on this structure.", "The remaining notes are on the crystal's structure and ground state.", "Its volume ends 7% smaller than in the measured structure from which it began. The calculation leaves out thermal and zero-point expansion."]}, "run_times": {"this_property": ["HSE06 single point with band energies (74 atoms, 12 k-points, bands at 9 k-points): 54 s on 32 vCPUs (Intel Xeon).", "r²SCAN single point, 2 runs (74 atoms): 6 s (18 k-points) and 41 s (60 k-points) on 16 vCPUs.", "r²SCAN single point with band energies, 3 runs (74 atoms, 18 k-points): from 19 s (bands at 67 k-points) to 31 s (bands at 30 k-points) on 16 vCPUs, summing to 79 s.", "r²SCAN+SOC single point with band energies (74 atoms, 18 k-points, with a search for the band edges over many further k-points): 34 s on 16 vCPUs (AMD EPYC).", "Together these used 71 vCPU-minutes.", "Of these, the runs added for a study of the band edges with spin–orbit coupling (methods run: r²SCAN, r²SCAN+SOC) used 43 vCPU-minutes.", "A calculation may also rest on runs that weren't added for it."]}}